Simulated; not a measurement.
{"material": "amorphous SiO₂/largely crystalline HfO₂ with an oxide layer of 75% Pa and 25% Nb", "family": "dipole layers between amorphous silica and largely crystalline hafnia", "design": {"dopant": "Nb", "codopant": "Pa", "share": 75}, "added_cations_1e14_per_cm2": {"Nb": 1.81, "Pa": 5.44}, "method": "Learned potentials made this structure. NEP89 quenched the two films, and PET-MAD relaxed them, and then, with every mass set to 25 u, melted the middle of the stack at 5000 K, held it at 3200 K for 4.5 ps, cooled it to 1400 K in 9 ps and then to 100 K, and relaxed it. r²SCAN at 500 eV (PAW, Γ point, dipole correction) then relaxed it for up to 12 steps, towards 0.12 eV/Å. Atoms tagged 0 stayed where the potentials put them, and those tagged 2 moved as one body. The undoped stacks' and crystalline oxides' values were calculated beforehand in the DFT code, with the same PAW files. A threshold shift is the vacuum step of a blank, which is the same stack with a layer of HfO₂, less this stack's.", "check_against_measurements": "This method missed its check: for six elements, differences between mean shifts were 0.32 V off, where 0.25 was allowed and predicting no change gives 0.44. That supports a large change's direction, and not its size. The other quantities are unchecked. No measured shift was compared for Nb. No measured shift was compared for Pa.", "limits": "There is no silicon channel, gate metal or fixed charge, and the layer was put at the interface by hand. The potentials have no explicit long-range electrostatics. PET-MAD's energies favour large dipoles more than r²SCAN's do, so it probably exaggerates differences between layers. The slab's free faces can set its gap. The melt's height is fixed by an assumed volume for each oxide, which the added thickness mostly repeats.", "note": "This is one small glass. Its step scatters from glass to glass by 0.6 to 1.2 V, depending on the layer, so only the mean of many is a prediction. A state's shares are as the DFT code divides it among the atoms, and another division would give other shares.", "zero_of_the_shifts": "The blank only adds HfO₂ to HfO₂, which should shift nothing, yet its vacuum step lies 0.26 ± 0.05 V from that of the stack with no layer, for an unknown cause. So the zero of these shifts is unsure by about that much, and those from the blank were mostly more negative than the measured ones. This layer's mean shift is negative from the blank and positive from the stack with no layer, so the calculation doesn't show which way it moves a threshold.", "threshold_shift_of_all_cells_V": {"mean": -0.155, "standard_error": 0.06, "cells": 128, "mean_from_the_stack_with_no_layer": 0.11}, "r2SCAN": {"vacuum_step_hafnia_less_silica_eV": -1.445, "slab_gap_eV": 3.145, "highest_filled_state_shares": {"O": 0.95, "Si": 0.0, "Hf": 0.03, "Pa": 0.02, "Nb": 0.01}, "lowest_empty_state_shares": {"O": 0.11, "Si": 0.0, "Hf": 0.01, "Pa": 0.88, "Nb": 0.0}, "threshold_shift_V": -0.2, "largest_force_left_eV_per_angstrom": 1.218, "dopants": {"Nb": {"effective_coordination_number": 4.6, "oxygen_bond_angstrom": 1.93, "share_of_its_oxygens_on_Si": 0.1, "share_of_its_oxygens_on_Hf": 0.8}, "Pa": {"effective_coordination_number": 4.81, "oxygen_bond_angstrom": 2.128, "share_of_its_oxygens_on_Si": 0.42, "share_of_its_oxygens_on_Hf": 0.54}}, "Si_O_Si_bridges": 41, "oxygens_on_one_Si": 14, "O_O_bonds": 0}, "structure_from_the_learned_potentials": {"cell_angstrom": [10.5, 10.5, 30.0], "elements": "O O O O O O Si Si Si O O O Si O Si Si Si Si O O O O O Si O O O Si O O Si O O O Si O O O Si O O Si O O O O O Si Si O Si O O O O O Si O O Si O Si O Si Si Si O O Si O O O O Hf Hf O Hf Hf O O Hf O O O Hf O O O O O O O Hf O Hf O O O O O Hf Hf O O O Hf Hf Hf O Hf O Hf O O O Hf O Hf O O O O O Hf O O O O O Hf O O Hf O Hf O O O Hf O O Hf Hf O Pa O Nb Pa Nb O O O O O O Pa O O O O O O O Pa O O Pa O O O O Pa", "tags": "1100110000001101000110000111010110110110110000010000101110000101010101111222211212222121212221212122212221121111211212122121111222121111111122121111111111111111111111111111", "positions_angstrom": [[0.703, 3.164, 11.293], [2.745, 4.581, 10.07], [2.245, 6.961, 6.143], [9.739, 0.756, 5.356], [1.075, 9.098, 15.99], [9.267, 2.624, 17.205], [4.377, 3.445, 6.924], [8.325, 4.834, 6.705], [2.793, 5.748, 7.072], [3.972, 4.904, 6.292], [1.731, 2.239, 8.995], [9.006, 8.667, 5.684], [5.452, 10.488, 9.457], [3.649, 4.879, 19.386], [6.05, 4.673, 8.933], [8.675, 9.059, 13.003], [5.438, 9.182, 6.761], [8.047, 7.608, 6.481], [8.058, 1.578, 7.127], [3.183, 2.51, 11.526], [3.366, 6.994, 10.999], [2.16, 9.079, 7.894], [0.265, 2.458, 6.933], [9.608, 6.411, 8.716], [4.755, 3.789, 8.485], [6.992, 3.877, 10.009], [6.272, 5.721, 17.304], [0.331, 9.446, 11.402], [3.973, 8.956, 6.086], [6.284, 2.831, 16.038], [6.451, 1.424, 7.005], [8.977, 10.014, 16.922], [2.175, 6.68, 15.024], [10.213, 9.863, 7.564], [9.854, 6.726, 11.799], [9.301, 9.812, 11.682], [1.187, 9.284, 5.486], [5.322, 5.827, 9.797], [3.998, 3.496, 12.645], [9.506, 5.06, 7.818], [9.442, 6.184, 10.311], [3.123, 3.354, 15.532], [5.422, 9.258, 8.404], [1.712, 4.614, 7.543], [3.032, 2.526, 6.811], [6.487, 8.022, 6.354], [5.645, 2.652, 6.293], [3.675, 5.932, 9.848], [9.346, 2.083, 6.267], [3.34, 6.514, 8.384], [2.411, 8.58, 6.358], [6.914, 4.845, 7.552], [6.573, 10.242, 10.612], [8.411, 7.38, 8.09], [0.732, 9.74, 9.899], [1.227, 10.256, 12.453], [2.042, 3.141, 10.408], [0.404, 7.352, 8.487], [8.251, 6.157, 5.768], [1.647, 2.975, 7.566], [6.047, 0.08, 6.201], [2.86, 6.151, 16.401], [5.942, 1.275, 8.538], [7.04, 3.45, 11.589], [10.173, 9.781, 5.943], [6.756, 0.468, 12.053], [8.738, 3.546, 5.783], [4.059, 0.099, 10.288], [0.667, 8.96, 8.508], [7.512, 1.884, 11.784], [0.12, 5.64, 12.684], [7.019, 8.825, 18.446], [7.369, 4.014, 19.106], [2.018, 4.376, 23.111], [9.015, 4.37, 23.117], [0.266, 0.235, 22.819], [0.272, 6.96, 24.212], [8.934, 5.275, 19.321], [9.003, 9.131, 20.84], [7.269, 5.485, 22.832], [5.666, 5.328, 19.186], [7.269, 0.236, 22.826], [5.521, 5.816, 24.643], [0.251, 2.956, 22.628], [3.768, 1.707, 24.212], [9.413, 4.387, 15.001], [2.016, 0.567, 24.629], [7.295, 9.871, 13.135], [5.515, 3.004, 24.597], [2.675, 0.528, 14.312], [2.026, 8.26, 24.575], [3.785, 8.209, 22.624], [0.263, 1.708, 24.211], [3.622, 9.514, 18.711], [3.776, 6.962, 24.212], [9.25, 4.176, 21.031], [9.022, 8.257, 24.589], [0.246, 3.974, 18.942], [2.022, 5.82, 24.635], [2.01, 3.006, 24.578], [5.522, 9.622, 23.108], [1.744, 5.45, 19.454], [9.018, 0.562, 24.637], [3.771, 0.236, 22.817], [5.526, 8.258, 24.587], [3.802, 3.0, 20.442], [7.146, 8.361, 20.34], [5.521, 4.371, 23.12], [5.231, 0.043, 16.836], [3.748, 8.519, 20.48], [1.652, 5.572, 17.382], [10.44, 4.116, 16.669], [5.513, 0.561, 24.635], [8.435, 7.146, 15.351], [9.452, 5.772, 17.422], [7.266, 1.708, 24.219], [5.142, 3.066, 18.823], [9.017, 9.621, 23.11], [5.54, 9.378, 21.032], [9.024, 5.814, 24.641], [3.776, 2.957, 22.631], [2.265, 7.146, 20.348], [3.773, 5.484, 22.827], [0.759, 0.185, 14.677], [10.414, 6.512, 19.962], [5.353, 1.638, 20.904], [0.947, 1.102, 16.54], [9.009, 3.005, 24.595], [7.264, 2.955, 22.634], [2.02, 9.626, 23.104], [10.133, 1.693, 13.93], [0.268, 5.482, 22.826], [8.871, 1.039, 18.193], [3.513, 2.285, 16.702], [0.397, 8.388, 20.45], [5.201, 6.217, 13.736], [5.934, 7.942, 15.743], [5.096, 7.303, 19.527], [5.256, 8.638, 17.483], [6.915, 1.363, 18.609], [0.266, 8.207, 22.626], [7.274, 6.962, 24.219], [0.073, 2.688, 20.526], [7.275, 8.206, 22.629], [3.176, 6.845, 13.116], [9.701, 9.267, 14.246], [5.427, 1.891, 17.228], [10.154, 3.61, 13.203], [6.841, 2.534, 20.316], [8.603, 7.474, 12.555], [0.554, 7.853, 11.667], [3.88, 2.904, 14.142], [1.513, 3.582, 15.354], [3.035, 4.785, 12.719], [1.992, 9.598, 20.979], [3.427, 0.221, 12.39], [2.597, 1.725, 19.53], [7.434, 6.413, 20.014], [8.154, 4.253, 12.417], [8.635, 1.768, 20.369], [1.876, 3.975, 20.975], [5.353, 0.905, 12.734], [5.517, 3.696, 12.169], [9.778, 8.16, 16.473], [0.148, 1.058, 19.232], [5.627, 4.209, 21.009], [6.515, 6.056, 15.303], [3.769, 4.825, 15.966], [3.86, 8.775, 13.13], [3.73, 7.249, 17.14], [0.534, 8.956, 18.536], [1.915, 0.24, 18.072]]}, "structure_after_r2SCAN": {"cell_angstrom": [10.5, 10.5, 30.0], "elements": "O O O O O O Si Si Si O O O Si O Si Si Si Si O O O O O Si O O O Si O O Si O O O Si O O O Si O O Si O O O O O Si Si O Si O O O O O Si O O Si O Si O Si Si Si O O Si O O O O Hf Hf O Hf Hf O O Hf O O O Hf O O O O O O O Hf O Hf O O O O O Hf Hf O O O Hf Hf Hf O Hf O Hf O O O Hf O Hf O O O O O Hf O O O O O Hf O O Hf O Hf O O O Hf O O Hf Hf O Pa O Nb Pa Nb O O O O O O Pa O O O O O O O Pa O O Pa O O O O Pa", "tags": "1100110000001101000110000111010110110110110000010000101110000101010101111222211212222121212221212122212221121111211212122121111222121111111122121111111111111111111111111111", "positions_angstrom": [[0.661, 3.225, 11.22], [2.736, 4.604, 10.044], [2.245, 6.961, 6.143], [9.739, 0.756, 5.356], [1.23, 9.3, 16.031], [8.69, 1.723, 17.111], [4.377, 3.445, 6.924], [8.325, 4.834, 6.705], [2.793, 5.748, 7.072], [3.972, 4.904, 6.292], [1.731, 2.239, 8.995], [9.006, 8.667, 5.684], [5.492, 10.485, 9.46], [3.338, 4.639, 19.186], [6.05, 4.673, 8.933], [8.743, 9.066, 12.966], [5.438, 9.182, 6.761], [8.047, 7.608, 6.481], [8.058, 1.578, 7.127], [3.135, 2.493, 11.446], [3.379, 7.011, 11.048], [2.16, 9.079, 7.894], [0.265, 2.458, 6.933], [9.608, 6.411, 8.716], [4.755, 3.789, 8.485], [7.009, 3.837, 9.943], [5.933, 5.182, 17.024], [0.404, 9.322, 11.394], [3.973, 8.956, 6.086], [6.076, 2.544, 15.806], [6.451, 1.424, 7.005], [8.968, 9.341, 16.822], [1.548, 6.832, 14.976], [10.213, 9.863, 7.564], [9.784, 6.664, 11.804], [9.396, 9.792, 11.655], [1.187, 9.284, 5.486], [5.318, 5.815, 9.814], [3.937, 3.514, 12.512], [9.506, 5.06, 7.818], [9.404, 6.152, 10.298], [2.802, 3.365, 15.258], [5.422, 9.258, 8.404], [1.712, 4.614, 7.543], [3.032, 2.526, 6.811], [6.487, 8.022, 6.354], [5.645, 2.652, 6.293], [3.668, 5.963, 9.862], [9.346, 2.083, 6.267], [3.34, 6.514, 8.384], [2.411, 8.58, 6.358], [6.914, 4.845, 7.552], [6.62, 10.264, 10.623], [8.411, 7.38, 8.09], [0.783, 9.701, 9.908], [1.362, 10.071, 12.437], [2.013, 3.174, 10.362], [0.404, 7.352, 8.487], [8.251, 6.157, 5.768], [1.647, 2.975, 7.566], [6.047, 0.08, 6.201], [2.453, 6.208, 16.187], [5.942, 1.275, 8.538], [6.979, 3.48, 11.523], [10.173, 9.781, 5.943], [6.802, 0.504, 12.06], [8.738, 3.546, 5.783], [4.106, 0.087, 10.317], [0.667, 8.96, 8.508], [7.523, 1.944, 11.784], [-0.116, 5.541, 12.768], [6.83, 8.926, 18.392], [7.032, 3.643, 18.933], [1.699, 3.99, 22.854], [8.696, 3.984, 22.86], [-0.052, -0.151, 22.562], [-0.047, 6.574, 23.955], [8.623, 4.841, 19.036], [8.715, 8.764, 20.534], [6.95, 5.099, 22.575], [5.37, 4.982, 18.909], [6.95, -0.15, 22.569], [5.202, 5.43, 24.386], [-0.068, 2.57, 22.371], [3.449, 1.321, 23.955], [8.941, 3.674, 14.848], [1.698, 0.181, 24.372], [7.429, 9.97, 13.156], [5.196, 2.618, 24.34], [2.679, 0.606, 14.232], [1.708, 7.874, 24.318], [3.466, 7.823, 22.367], [-0.056, 1.322, 23.954], [3.357, 9.273, 18.535], [3.457, 6.576, 23.954], [8.94, 3.727, 20.744], [8.703, 7.871, 24.332], [-0.004, 3.464, 18.645], [1.703, 5.434, 24.378], [1.691, 2.62, 24.321], [5.203, 9.235, 22.85], [1.404, 5.088, 19.223], [8.699, 0.176, 24.38], [3.452, -0.15, 22.56], [5.207, 7.872, 24.33], [3.486, 2.73, 20.207], [6.841, 8.016, 20.122], [5.202, 3.985, 22.863], [4.823, -0.141, 16.566], [3.429, 8.141, 20.21], [1.382, 5.709, 17.291], [9.919, 3.083, 16.499], [5.194, 0.175, 24.378], [8.661, 6.785, 15.205], [8.99, 4.843, 17.111], [6.947, 1.322, 23.962], [4.794, 2.836, 18.586], [8.698, 9.235, 22.853], [5.202, 8.974, 20.802], [8.706, 5.428, 24.384], [3.457, 2.571, 22.374], [1.942, 6.742, 20.208], [3.454, 5.098, 22.57], [0.773, 0.245, 14.597], [10.081, 6.12, 19.642], [4.984, 1.312, 20.633], [0.701, 1.261, 16.407], [8.69, 2.619, 24.338], [6.945, 2.568, 22.377], [1.701, 9.24, 22.847], [10.095, 1.484, 13.615], [-0.051, 5.096, 22.569], [8.316, 0.172, 18.237], [3.29, 2.423, 16.47], [0.116, 7.974, 20.202], [5.285, 6.137, 13.817], [6.246, 7.605, 15.907], [4.856, 7.08, 19.092], [5.06, 8.537, 17.289], [6.476, 1.084, 18.394], [-0.053, 7.821, 22.369], [6.955, 6.576, 23.962], [-0.274, 2.235, 20.273], [6.956, 7.82, 22.372], [3.405, 6.815, 13.2], [9.828, 9.142, 14.196], [5.099, 1.725, 16.949], [9.95, 3.476, 13.054], [6.509, 2.168, 20.096], [8.545, 7.509, 12.488], [0.538, 7.726, 11.656], [3.744, 2.932, 13.985], [1.183, 3.402, 15.004], [3.062, 4.867, 12.569], [1.685, 9.227, 20.709], [3.475, 0.22, 12.381], [2.273, 1.435, 19.259], [7.149, 6.115, 19.605], [8.013, 4.37, 12.343], [8.271, 1.28, 20.186], [1.552, 3.584, 20.727], [5.385, 0.884, 12.743], [5.446, 3.67, 12.038], [10.15, 7.85, 16.184], [-0.2, 0.504, 19.051], [5.294, 3.881, 20.776], [6.796, 5.755, 15.307], [3.227, 4.945, 15.517], [3.909, 8.738, 13.204], [3.554, 7.317, 16.584], [0.471, 8.436, 18.287], [1.603, -0.048, 17.942]]}, "run_times": ["melt and quench of 2 cells with the learned potential PET-MAD, 64 runs (172 atoms): 2,257 to 5,533 s each on 4 vCPUs (AMD EPYC, Intel Xeon).", "r²SCAN relaxation, 128 runs (172 atoms): 308 to 2,374 s each on 16 vCPUs (AMD EPYC, Intel Xeon).", "HSE06 single point, 4 runs (172 atoms): 555 to 691 s each on 16 vCPUs (AMD EPYC)."]}